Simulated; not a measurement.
{"formula": "Ra2MoO3F4", "space_group": "Cc", "property": "electric field gradients and quadrupole couplings", "method": {"name": "r²SCAN", "program": "dft", "known_error": "In our tests on 74 crystals, 83 quadrupole couplings of various elements lay typically 10% from the measured ones, and within 25% four times in five, though small ones can be far off."}, "notes": ["The gradients are for atoms at rest. Vzz is the tensor's principal value of largest size. A coupling is the size of eQVzz/h, for the isotope's tabulated quadrupole moment Q (Stone, IAEA, INDC(NDS)-0833, 2021). A site's number counts its element's sites in the structure's order.", "We haven't compared a gradient at Ra1 and Ra2 with measurement, so the known error doesn't cover it.", "The values leave out spin–orbit coupling.", "The remaining notes are on the crystal's structure and ground state.", "Nearly all the compounds of Ra from which the hull is built are copies of like elements' compounds, so a missing competing phase is likelier than usual.", "In a wide-gap oxide of Ti, V, Nb, Ta, Mo or W, the gap in r²SCAN is typically 0 to 15% below the measured edge of absorption, by our tests."], "structure": {"cell": {"a": 11.693, "b": 9.65, "c": 7.334, "beta": 126}, "sites": [["Ra", "4a", 0, 0.1189, 0], ["Ra", "4a", 0.205, 0.3219, 0.6786], ["Mo", "4a", 0.3809, 0.0324, 0.561], ["O", "4a", 0.0522, 0.413, 0.1784], ["O", "4a", 0.2841, 0.178, 0.4011], ["O", "4a", 0.3673, 0.055, 0.7931], ["F", "4a", 0.1871, 0.0791, 0.888], ["F", "4a", 0.3161, 0.4656, 0.0589], ["F", "4a", 0.4521, 0.1673, 0.1761], ["F", "4a", 0.4982, 0.3489, 0.8756]], "relaxed_in": "r²SCAN", "starting_structure": "a guess, made by putting other elements into another crystal's structure, with its cell estimated from like compounds, by learned potentials and a fit to DFT's volumes"}, "values": {"sites": {"Ra1": {"Vzz_1e21_V_per_m2": -19.8, "asymmetry": 0.15}, "Ra2": {"Vzz_1e21_V_per_m2": -25.7, "asymmetry": 0.61}, "Mo": {"Vzz_1e21_V_per_m2": 5.74, "asymmetry": 0.16, "isotope": "95Mo", "quadrupole_coupling_size_MHz": 3.06, "highest_NQR_line_MHz": 0.912}, "O1": {"Vzz_1e21_V_per_m2": 2.41, "asymmetry": 0.68, "Vzz_axis": "at 73° to its shortest bond (to Mo)", "isotope": "17O", "quadrupole_coupling_size_MHz": 1.49, "highest_NQR_line_MHz": 0.417}, "O2": {"Vzz_1e21_V_per_m2": 2.98, "asymmetry": 0.41, "Vzz_axis": "at 70° to its shortest bond (to Mo)", "isotope": "17O", "quadrupole_coupling_size_MHz": 1.85, "highest_NQR_line_MHz": 0.538}, "O3": {"Vzz_1e21_V_per_m2": 4.01, "asymmetry": 0.4, "Vzz_axis": "along c (towards a neighbouring Mo)", "isotope": "17O", "quadrupole_coupling_size_MHz": 2.48, "highest_NQR_line_MHz": 0.723}, "F1": {"Vzz_1e21_V_per_m2": 5.82, "asymmetry": 0.06}, "F2": {"Vzz_1e21_V_per_m2": 1.6, "asymmetry": 0.57}, "F3": {"Vzz_1e21_V_per_m2": 6.67, "asymmetry": 0.13}, "F4": {"Vzz_1e21_V_per_m2": -1.18, "asymmetry": 0.17}}}, "ground_state": {"method": "r²SCAN", "program": "dft", "energy_above_hull_meV_per_atom": 0, "magnetic_order": "none"}, "notes_on_the_results": {"notes": ["By Löwdin's projections, O1's p orbital along the axis of Vzz holds 1.53 electrons, and the two across it 1.58 each on average; O2's p orbital along the axis of Vzz holds 1.53 electrons, and the two across it 1.60 each on average; O3's p orbital along the axis of Vzz holds 1.54 electrons, and the two across it 1.65 each on average. These counts move charge from anions to cations, so they compare only between sites with like neighbours, and to about 0.03 electron. In our tests an imbalance of under 0.2 electron followed the gradient poorly."]}, "run_times": {"this_property": ["r²SCAN single point with electric field gradients (20 atoms, 120 k-points): 22 s on 16 vCPUs (Intel Xeon).", "r²SCAN single point (20 atoms, 120 k-points): 34 s on 16 vCPUs (Intel Xeon).", "Together these used 15 vCPU-minutes."]}}